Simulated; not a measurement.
{"formula": "Ba2LuCu3O6", "space_group": "P4/mmm", "property": "altermagnetism and spin splitting", "method": {"name": "r²SCAN+U (U = 3 eV on Cu)", "program": "dft", "known_error": "Its classing of a given order agreed with a second analysis for all 137 antiferromagnets in our tests, so it is as sure as the calculated order and structure."}, "notes": ["The remaining notes are on the crystal's structure and ground state.", "In our tests on ten oxides and oxychlorides of divalent Cu, the gap in r²SCAN with a U missed measured ones by 0.4 eV on average, and was from 1.0 too narrow to 0.4 too wide.", "r²SCAN+U can choose the wrong magnetic order, or give one to a crystal that really has none."], "structure": {"cell": {"a": 3.836, "c": 11.857}, "sites": [["Ba", "2g", 0, 0, 0.304], ["Lu", "1a", 0, 0, 0], ["Cu", "1d", 0.5, 0.5, 0.5], ["Cu", "2h", 0.5, 0.5, 0.1346], ["O", "2h", 0.5, 0.5, 0.3472], ["O", "4i", 0, 0.5, 0.1172]], "relaxed_in": "r²SCAN+U (U = 3 eV on Cu)", "starting_structure": "a measured one from the Crystallography Open Database"}, "values": {"is_altermagnet": false, "largest_spin_moment_within_a_sphere_μB": 0.59}, "ground_state": {"method": "r²SCAN+U", "program": "dft", "energy_above_hull_meV_per_atom": 4, "magnetic_order": "antiferromagnetic"}, "notes_on_the_results": {"notes": ["In the calculated order, spins are opposed in all of the Cu2–Cu2 pairs at 3.19 Å and in all at 3.84 Å. An element's sites are numbered as they come in the structure. The real crystal's pattern can be another.", "It isn't an altermagnet, since a translation takes one spin's atoms to the other's, which makes the two spins' bands the same at every k-point. None of the orders that were searched is one."]}}